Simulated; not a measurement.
{"formula": "SrCaMg2Bi4", "space_group": "I4mm", "property": "plasma frequency and Fermi velocity", "method": {"name": "r²SCAN+rVV10", "program": "The DFT code and BoltzTraP2 26.3.1", "known_error": "In our tests on 28 metals, its plasma frequencies missed the measured ones by 13% in the median and were mostly too high, most of all in the magnets Fe and FeSn, at 1.7 and 2.6 times the measured."}, "caution": "Some of these results are doubtful; see the notes after them.", "values": {"plasma_frequency_eV": null, "rms_fermi_velocity_1e5_m_per_s": null, "resistivity_times_mean_free_path_1e-16_ohm_m2": null}, "structure": {"cell": {"a": 4.561, "c": 23.419}, "sites": [["Sr", "2a", 0, 0, 0], ["Ca", "2a", 0, 0, 0.2209], ["Mg", "4b", 0, 0.5, 0.3581], ["Bi", "2a", 0, 0, 0.4385], ["Bi", "2a", 0, 0, 0.7771], ["Bi", "4b", 0, 0.5, 0.1144]], "relaxed_in": "r²SCAN+rVV10", "starting_structure": "a calculated one from the Open Quantum Materials Database"}, "ground_state": {"method": "r²SCAN+rVV10", "program": "dft", "energy_above_hull_meV_per_atom": 27, "magnetic_order": "none"}, "notes_on_the_results": {"notes": ["BoltzTraP2 interpolated the bands from 11760 irreducible k-points. The sums over the Fermi surface are at 300 K, without spin–orbit coupling. The plasma frequency is Drude's, unscreened. All electrons are taken to have one mean free path λ, which isn't calculated. Correlations that make electrons heavier are left out. The figures below failed a check, so they are only a guide, and aren't given as values.", "The plasma frequency is 4.90 eV in the ab plane and 0.58 along c, with a root mean square of 4.01. The root-mean-square velocity is 8.37 × 10⁵ m/s. On their own k-mesh, these sums have 0.27 states per eV and atom at the Fermi level.", "The resistivity times λ is 26.9 × 10⁻¹⁶ Ω m² in the ab plane and 311 along c, with a harmonic mean of 38.6.", "These figures aren't settled: between the two densest k-meshes that were used, the lowest, the middle and the highest plasma frequency differ by 0.15, 0.38 and 0.38 eV, and their root mean square by 8%."]}, "run_times": {"this_property": ["r²SCAN+rVV10 single point with band energies (8 atoms, 243 k-points, bands at 40 k-points): 50 s on 4 vCPUs (Intel Xeon).", "r²SCAN+rVV10 single point with band energies, 17 runs (8 atoms, 243 k-points): from 16 s (bands at 87 k-points) to 2.1 min (bands at 1,838 k-points) on 16 vCPUs, summing to 17 min.", "BoltzTraP2, band interpolation and Boltzmann transport, 5 runs (8 atoms, 4 bands): from 3 s (40 irreducible k-points) to 15 s (1,368 irreducible k-points) on 4 vCPUs (Intel Xeon), summing to 41 s.", "BoltzTraP2, band interpolation and Boltzmann transport, 2 runs (8 atoms, 4 bands): 56 s (3,675 irreducible k-points) and 10 min (11,760 irreducible k-points) on 32 vCPUs (AMD EPYC).", "Together these used 11 vCPU-hours."]}}